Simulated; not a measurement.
{"series": "Guests as interstitials at the Σ9 (221)[1-10] symmetric tilt boundary of CoAl (CsCl type)", "what_changes": "the guest", "about": "These values are gathered from the members' own records, and the series may have further members that aren't given here. A pair of members is compared in the methods that have both. The methods disagree on it if two put it in opposite orders, each by more than any stated margin, and it's otherwise too close to tell if one is within that margin. Signs are counted likewise. A percentage is null where the mean size is within the margin. Agreement between methods doesn't show that they're right.", "quantities": [{"quantity": "segregation energy, in eV: the guest's lowest form at the boundary less its lowest in the bulk, so negative where it's bound", "methods_and_checks": ["A guest is kept to its named sort of site, in the bulk too, though it may prefer another. In our tests on 6 cases in conducting compounds, twice the area moved the lowest segregation energy by 0.03 eV on average (3% of the mean size, and at most 0.05 eV), and the change in the work of separation by 0.02 eV on average (2% of the mean size, and at most 0.03 eV). Harder searches on other potentials found a form over 0.05 eV lower, in the bulk or at the boundary, in 1 of 20 random cases, and on the faces in 1 of 20. The wider cells were of NiAl, RuAl and TiN, the searches were in those, ZrN and TaN, and neither had a silicide or an antisite. An added guest in a conducting compound has many forms. Too few measurements could be compared to pass or fail our segregation energies in conducting compounds. Against the only one, a loosely measured free energy in NiAl, r²SCAN bound the guest too strongly, by 438% of the measured size."], "members": [{"member": "B as an interstitial"}, {"member": "C as an interstitial"}, {"member": "O as an interstitial"}, {"member": "F as an interstitial"}]}, {"quantity": "change in the ideal work of separation, in eV for each guest, when the boundary is parted into two free faces, with the guest in its lowest form on or just under either face", "methods_and_checks": ["A guest is kept to its named sort of site, in the bulk too, though it may prefer another. In our tests on 6 cases in conducting compounds, twice the area moved the lowest segregation energy by 0.03 eV on average (3% of the mean size, and at most 0.05 eV), and the change in the work of separation by 0.02 eV on average (2% of the mean size, and at most 0.03 eV). Harder searches on other potentials found a form over 0.05 eV lower, in the bulk or at the boundary, in 1 of 20 random cases, and on the faces in 1 of 20. The wider cells were of NiAl, RuAl and TiN, the searches were in those, ZrN and TaN, and neither had a silicide or an antisite. An added guest in a conducting compound has many forms. Too few measurements could be compared to pass or fail our changes to cohesion in conducting compounds. r²SCAN had the right sign for 0 of 2 guests that mechanical tests find to strengthen NiAl's boundaries, or for 2 of 2 with the guest left where the cut finds it. No other compound was checked."], "members": [{"member": "B as an interstitial"}, {"member": "C as an interstitial"}, {"member": "O as an interstitial"}, {"member": "F as an interstitial"}]}]}